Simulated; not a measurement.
{"formula": "SrCr(PO4)2", "space_group": "C2/m", "property": "infrared spectrum", "method": {"name": "PBEsol+U (U = 2.8 eV on Cr), from the harmonic vibrations at Γ and the Born charges", "program": "dft", "known_error": "In our tests of r²SCAN on 200 measured infrared and Raman lines of 41 crystals, half of the frequencies were within 1.6% and nine in ten within 7%, soft ones worst, but no intensity was compared with a measurement; none of those tests was on a magnet or was in PBEsol+U."}, "notes": ["By symmetry, the optical modes are 9Ag + 6Bg, seen in Raman spectra alone; and 7Au + 11Bu, seen in infrared spectra alone.", "Only a few kinds of bond are examined in naming a mode's motion, so it may also stretch others.", "The lines are at their harmonic, transverse frequencies. Stability away from Γ wasn't calculated. Intensities are areas, averaged over directions and for a mole of the formula as it's written. A relative one has the largest as 100, and is null where symmetry forbids the line. Brackets give the direction of the field that is absorbed. Only the main shares of the kinetic energy are given.", "The remaining notes are on the crystal's structure and ground state.", "r²SCAN+U can choose the wrong magnetic order, or give one to a crystal that really has none."], "caution": "Some of these results are doubtful; see the notes after them.", "values": {"infrared_active_lines": 18, "strongest_line_cm-1": null}, "structure": {"cell": {"a": 7.847, "b": 5.166, "c": 7.358, "beta": 94.75}, "sites": [["Sr", "2a", 0, 0, 0], ["Cr", "2c", 0, 0, 0.5], ["P", "4i", 0.3713, 0, 0.7123], ["O", "4i", 0.2327, 0, 0.5494], ["O", "4i", 0.3074, 0, 0.9], ["O", "8j", 0.0192, 0.2544, 0.3086]], "relaxed_in": "r²SCAN+U (U = 1 eV on Cr)", "starting_structure": "a calculated one from the Open Quantum Materials Database"}, "ground_state": {"method": "r²SCAN+U", "program": "dft", "energy_above_hull_meV_per_atom": 11, "magnetic_order": "ferromagnetic", "kind_of_order_is_decided_in_this_method": false}, "notes_on_the_results": {"notes": ["In r²SCAN+U the gap is under 0.3 eV, so the crystal was relaxed again in PBEsol+U, with a U of 2.8 eV on Cr. These results are for that crystal, and the structure that is given is the one from which it began. The new cell is 0.3% smaller, and its gap on the k-mesh is 0.16 eV. In PBEsol+U the least direct gap is only 0.30 eV, just under our limit of 0.3 eV, below which the response to a field may not be converged. So the spectrum's numbers are only as calculated, and none but the number of lines counts as a value.", "The Born charges, as means over directions and each element's atoms, are 2.76 for Sr, 4.98 for Cr, 4.38 for P and −2.06 for O. A line's dipole needn't follow from the mean Born charges, since their principal values run from 2.35 to 3.59 for Sr, from 3.11 to 6.83 for Cr, from 2.84 to 5.59 for P and from −4.84 to −0.70 for O.", "The polar mode at 27 cm⁻¹ is so soft that a small error in the forces would move it far.", "The remaining notes are on the crystal's structure and ground state.", "The magnetic order is undecided, since the lowest states are too close to rank with confidence.", "The gap depends on the order: in r²SCAN+U and on the same k-points, another state, with opposed spins and no net moment, has a gap that is 0.37 eV wider.", "In our tests on oxides of tetravalent or pentavalent Cr, so narrow a gap in r²SCAN with a U was typically a quarter of HSE06's. So it may be several times too narrow, though the only one that we could set against measurement was too wide."]}, "run_times": {"this_property": ["PBEsol+U single point, 8 runs (12 atoms, spin-polarised): from 9 s (48 k-points, light settings) to 18 s (64 k-points) on 4 vCPUs (AMD EPYC), summing to 1.7 min.", "PBEsol+U single point, 2 runs (12 atoms, spin-polarised): 11 s (288 k-points) and 15 s (384 k-points) on 16 vCPUs (AMD EPYC).", "PBEsol+U search for the lowest filling of the orbitals, 2 runs (12 atoms, 18 k-points, spin-polarised, light settings): 6 to 41 s each on 4 vCPUs (AMD EPYC).", "PBEsol+U relaxation (12 atoms, 128 k-points, spin-polarised, 7 steps): 9 s on 16 vCPUs (AMD EPYC).", "PBEsol+U single point with band energies, 2 runs (12 atoms, 288 k-points, spin-polarised): 11 s (bands at 236 k-points) and 11 s (bands at 52 k-points) on 16 vCPUs (AMD EPYC).", "PBEsol+U DFPT Γ-point phonons, permittivity and Born charges with their ground state (12 atoms, 288 k-points, further k-points of its own for the field's response, spin-polarised): 2.5 min on 16 vCPUs (AMD EPYC).", "PBEsol+U DFPT Γ-point phonons with their ground state (12 atoms, 1,024 k-points, spin-polarised): 3.6 min on 16 vCPUs (AMD EPYC).", "Together these used 2.0 vCPU-hours."]}}